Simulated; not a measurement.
{"series": "SiHCl3* → SiHCl2* + Cl* on NbSi₂(10-12)", "what_changes": "the layer that covers the face", "about": "These values are gathered from the members' own records, and the series may have further members that aren't given here. A pair of members is compared in the methods that have both. The methods disagree on it if two put it in opposite orders, each by more than any stated margin, and it's otherwise too close to tell if one is within that margin. Signs are counted likewise. A percentage is null where the mean size is within the margin. Agreement between methods doesn't show that they're right.", "quantities": [{"quantity": "the top above the free molecule, in eV", "methods_and_checks": ["Plane-wave PAW DFT. rev-vdW-DF2 made the structures and vibrations, from starts that learned potentials proposed, and r²SCAN+rVV10, optB88-vdW and RPBE are single points on those structures. optB88-vdW is close kin to rev-vdW-DF2, so their agreement shows little. RPBE has no dispersion, so it binds large fragments too weakly, to the slab and to each other. A star marks what is adsorbed. Energies are electronic, with no zero-point energy unless they say so. PET-MAD ran with D3 dispersion. A covered cell keeps its whole layer, and no barrier to getting through that is counted. Against 15 barriers of small molecules on Ru, Rh, Ir and NiAl, derived from measurements (three are those of functionals that match molecular beams, one of them RPBE), the mean absolute error was 0.41 eV (46% of the mean size) in rev-vdW-DF2, 0.50 (55%) in r²SCAN+rVV10, 0.35 (39%) in optB88-vdW and 0.16 (18%) in RPBE. On average rev-vdW-DF2 put the 7 from the gas 0.56 eV (77%) too low, the 5 splittings on the surface 0.29 eV (31%) too low and the 3 recombinations 0.28 eV (22%) too high. In rev-vdW-DF2, 29 differences between them of over 0.2 eV (0.87 on average) were 58% off, and 86% had the right sign. So rev-vdW-DF2 missed our pass mark (0.2 eV and 25%, with differences under 50% off and 85% right in sign). RPBE met it. Trends between faces are barely tested. No measured case had a halogen, a precursor or a large ligand, or was on Mo or a silicide. That check is of clean faces. Among spectators only two values were checked, water's binding among O on Ru and CO's barrier to burning among O on Rh (with 0.44 of a layer, against the measured 0.5), and the mean absolute error was 0.18 eV (20% of the mean size) in rev-vdW-DF2, 0.33 (37%) in r²SCAN+rVV10, 0.18 (21%) in optB88-vdW and 0.27 (30%) in RPBE. These are too few for a pass."], "members": [{"member": "I*, 8 in the cell, or 5.2 a nm²", "note": "Its own record lists doubts.", "rev-vdW-DF2": 1.06, "r²SCAN+rVV10": 1.16, "optB88-vdW": 1.03, "RPBE": 2.52}, {"member": "Br*, 10 in the cell, or 6.5 a nm²", "note": "Its own record lists doubts. ", "r²SCAN+rVV10": 2.64, "optB88-vdW": 2.32, "RPBE": 3.92}, {"member": "Cl*, 14 in the cell, or 9.1 a nm²", "note": "Its own record lists doubts. ", "r²SCAN+rVV10": 1.85, "optB88-vdW": 1.72, "RPBE": 3.61}, {"member": "F*, 18 in the cell, or 11.7 a nm²", "note": "Its own record lists doubts. ", "r²SCAN+rVV10": 1.3, "optB88-vdW": 1.04, "RPBE": 2.25}, {"member": "Si*, 21 in the cell, or 13.7 a nm²", "note": "Its own record lists doubts. ", "r²SCAN+rVV10": 0.35, "optB88-vdW": 0.23, "RPBE": 1.39}, {"member": "F*, 25 in the cell, or 16.3 a nm²", "note": "Its own record lists doubts. ", "rev-vdW-DF2": 3.9, "r²SCAN+rVV10": 4.11, "optB88-vdW": 3.94, "RPBE": 5.76}]}]}